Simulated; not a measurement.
{"formula": "CoTi2S4", "space_group": "C2/m", "property": "Bader charges", "method": {"name": "r²SCAN, with Bader's analysis of the density", "program": "our DFT code", "known_error": "In our tests on over 100 crystals, our DFT code's and VASP's mean charges of an element differed by 0.01 e in the median, and by about 0.3 e at most, in perchlorates, where our DFT code's match a calculation with all the electrons."}, "notes": ["A Bader charge is not an oxidation state: in a salt it's usually smaller, and in an alloy it also counts how the atoms share the space.", "Our own script averages the atoms' charges, and gives any maximum of the density on a bond between two like atoms of a non-metal or metalloid to those atoms.", "Electrons between the atoms, as in an electride, count as an atom's unless the density has a maximum there.", "The remaining notes are on the crystal's structure and ground state.", "Without a U, r²SCAN can turn an insulating sulfide or selenide with moments into a metal, as r²SCAN did GaV₄S₈ in our tests, though most such metals had no gap in HSE06 either.", "r²SCAN can give a metal moments that are too large, or that the real one lacks, and can choose the wrong order."], "values": {"mean_charges_e": {"Co": 0.77, "Ti": 1.74, "S": -1.06}, "mean_basin_volumes_Å3": {"Co": 10.3, "Ti": 9.0, "S": 21.5}}, "structure": {"cell": {"a": 12.761, "b": 3.414, "c": 5.905, "beta": 117.48}, "sites": [["Co", "2a", 0, 0, 0], ["Ti", "4i", 0.254, 0, 0.2432], ["S", "4i", 0.1194, 0, 0.7906], ["S", "4i", 0.375, 0, 0.7107]], "relaxed_in": "r²SCAN", "starting_structure": "a calculated one from the Materials Project"}, "ground_state": {"method": "r²SCAN", "program": "our DFT code", "energy_above_hull_meV_per_atom": 0, "magnetic_order": "antiferromagnetic"}, "run_times": {"this_property": ["Our DFT code, r²SCAN single point with Bader charges (14 atoms, 512 k-points, spin-polarised): 52 s on 16 vCPUs (AMD EPYC)."]}}